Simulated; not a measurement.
{"formula": "SbPO4", "space_group": "P2_1/m", "property": "dielectric response", "method": {"name": "r²SCAN perturbation theory for the field, and r²SCAN+rVV10 finite displacements for the vibrations, at 0 K", "program": "dft", "known_error": "In our tests against measurements, in r²SCAN, electronic permittivities of main-group and closed-shell compounds were typically 4% too high (65 crystals), and static ones under 20 were 4% off (85, mostly measured at room temperature)."}, "notes": ["The indices and the reflectance, at normal incidence, hold well below the gap and above the vibrations, and the polarisability is by Clausius and Mossotti's relation. A single permittivity is a mean over directions, and the single index and the reflectance follow from the mean electronic permittivity. The principal indices are listed lowest first, and the birefringence is their spread.", "Tensors have x along a and y in the plane of a and b, and a Born tensor is that of the atom at its site's listed position, with a row for each direction of the field. An element's sites are numbered in the structure's order.", "The listed frequencies are harmonic, at Γ and transverse, with each degenerate set given once. Stability away from Γ wasn't calculated.", "The values leave out spin–orbit coupling.", "The remaining notes are on the crystal's structure and ground state.", "The gap in r²SCAN+rVV10 is typically 20 to 30% too narrow, by our tests."], "structure": {"cell": {"a": 4.728, "b": 6.761, "c": 5.069, "beta": 94.91}, "sites": [["Sb", "2e", 0.2044, 0.25, 0.1733], ["P", "2e", 0.7227, 0.25, 0.6083], ["O", "2e", 0.3948, 0.25, 0.5523], ["O", "2e", 0.8277, 0.25, 0.3251], ["O", "4f", 0.1758, 0.5698, 0.2301]], "relaxed_in": "r²SCAN+rVV10", "starting_structure": "a calculated one from the Materials Project"}, "values": {"static_permittivity": 16.3, "electronic_permittivity": 3.5, "ionic_permittivity": 12.8, "refractive_index": 1.87, "principal_refractive_indices": [1.768, 1.911, 1.933], "birefringence": 0.165, "reflectance_below_the_gap": 0.092, "electronic_polarisability_Å3_per_formula_unit": 8.77, "static_permittivity_tensor": [[8.41, 0, 2.21], [0, 32.7, 0], [2.21, 0, 7.76]], "electronic_permittivity_tensor": [[3.44, 0, 0.26], [0, 3.74, 0], [0.26, 0, 3.34]], "born_charges_e": [{"site": "Sb", "mean": 4.31, "tensor": [[3.69, 0, 0.68], [0, 5.43, 0], [0.23, 0, 3.82]]}, {"site": "P", "mean": 3.97, "tensor": [[4.04, 0, -0.31], [0, 3.95, 0], [0.92, 0, 3.91]]}, {"site": "O1", "mean": -2.0, "tensor": [[-2.69, 0, -0.96], [0, -1.04, 0], [-0.96, 0, -2.28]]}, {"site": "O2", "mean": -1.92, "tensor": [[-2.58, 0, 1.22], [0, -1.05, 0], [0.76, 0, -2.14]]}, {"site": "O3", "mean": -2.18, "tensor": [[-1.23, -0.12, -0.32], [-0.05, -3.65, -0.88], [-0.47, -0.49, -1.66]]}], "infrared_active_frequencies_cm-1": [128, 199, 202, 222, 242, 326, 348, 464, 491, 575, 621, 948, 975, 1023, 1106], "permittivity_that_each_adds": [8.93, 0.32, 0.94, 1.09, 0.0, 0.01, 0.3, 0.06, 0.02, 0.05, 0.19, 0.29, 0.05, 0.35, 0.16], "other_optical_frequencies_cm-1": [60, 97, 110, 120, 149, 153, 215, 244, 356, 373, 475, 540, 576, 615, 944, 971, 1040, 1060], "highest_polar_longitudinal_frequency_cm-1": 1195}, "measured": ["Measured: highest zone-centre phonon 1053 cm⁻¹ (monoclinic layered, powder, 300 K, Raman scattering)."], "ground_state": {"method": "r²SCAN+rVV10", "program": "dft", "energy_above_hull_meV_per_atom": 0, "magnetic_order": "none"}, "notes_on_the_results": {"notes": ["Light that passes straight through the layers has indices of 1.849 and 1.933, which differ by 0.084.", "For a field straight across the layers the static permittivity is 7.76. Of the 12.8 that the ions add to the mean permittivity, 8.93 comes from the vibration at 128 cm⁻¹ (kinetic energy 50% O, 40% Sb and 10% P) and 1.09 from that at 222 cm⁻¹ (60% O and 32% Sb). The polar vibrations' mean frequency, weighted by what each adds and taken over inverse squares, is 145 cm⁻¹.", "The lowest optical vibration's kinetic energy is 56% O and 44% Sb, and the highest one's 66% O and 34% P.", "The structure's symmetry forbids piezoelectricity."]}, "run_times": {"this_property": ["r²SCAN+rVV10 finite-difference Γ-point phonons with their ground state (12 atoms, 60 k-points): 36 s on 16 vCPUs (AMD EPYC).", "r²SCAN DFPT permittivity and Born charges with their ground state (12 atoms, 60 k-points, 60-point k-mesh for the density and further k-points of its own for the field's response): 14 s on 16 vCPUs (AMD EPYC).", "Together these used 13 vCPU-minutes."]}}